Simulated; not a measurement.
{"formula": "KFe3(SO4)2(OH)6", "space_group": "R-3m", "property": "electronic permittivity and Born charges", "method": {"name": "HSE06 perturbation theory, with the ions held, on the structure from r²SCAN+U (U = 2.5 eV on Fe), in its magnetic order and averaged over that order's domains", "program": "dft", "known_error": "In our tests of HSE06 on 15 magnetic insulators, beside four in which it gave no value or didn't finish, the electronic permittivity was typically 6% from the measured one, and no crystal's mean error was much over 10%, except in two compounds of Eu, whose values were 20 and 51% too high, but no tested crystal was molecular or hydrogen-bonded."}, "notes": ["The indices and the reflectance, at normal incidence, hold well below the gap and above the vibrations, and the polarisability is by Clausius and Mossotti's relation. A single permittivity is a mean over directions, and the single index and the reflectance follow from the mean electronic permittivity. The principal indices are listed lowest first, and the birefringence is their spread.", "Tensors have x along a and y in the plane of a and b, and a Born tensor is that of the atom at its site's listed position, with a row for each direction of the field. An element's sites are numbered in the structure's order.", "The structure's stability wasn't tested in HSE06.", "The remaining notes are on the crystal's structure and ground state.", "In our tests on oxides, the gap in r²SCAN with a U missed measured ones by 0.5 eV on average, and was about as often too wide as too narrow.", "r²SCAN+U can choose the wrong magnetic order, or give one to a crystal that really has none."], "caution": "The crystal's structure or ground state is in some doubt; see the notes after the results.", "structure": {"cell": {"a": 7.335, "c": 17.155}, "sites": [["K", "3a", 0, 0, 0], ["Fe", "9d", 0.5, 0, 0.5], ["H", "18h", 0.1366, 0.8634, 0.5552], ["S", "6c", 0, 0, 0.3092], ["O", "6c", 0, 0, 0.3947], ["O", "18h", 0.1103, 0.8897, 0.7199], ["O", "18h", 0.1273, 0.8727, 0.1356]], "relaxed_in": "r²SCAN+U (U = 2.5 eV on Fe)", "starting_structure": "a calculated one from the Materials Project"}, "values": {"electronic_permittivity": 3.09, "refractive_index": 1.76, "principal_refractive_indices": [1.696, 1.787, 1.787], "birefringence": 0.091, "reflectance_below_the_gap": 0.075, "electronic_polarisability_Å3_per_formula_unit": 26.1, "electronic_permittivity_tensor": [[3.19, 0, 0], [0, 3.19, 0], [0, 0, 2.88]], "born_charges_e": [{"site": "K", "mean": 1.24, "tensor": [[1.18, 0, 0], [0, 1.18, 0], [0, 0, 1.37]]}, {"site": "Fe", "mean": 3.76, "tensor": [[3.72, 0, 0], [0, 4.47, 0.27], [0, 0.01, 3.08]]}, {"site": "H", "mean": 0.56, "tensor": [[0.64, -0.18, -0.19], [-0.18, 0.43, 0.11], [-0.37, 0.21, 0.61]]}, {"site": "S", "mean": 3.96, "tensor": [[3.89, 0, 0], [0, 3.89, 0], [0, 0, 4.11]]}, {"site": "O1", "mean": -1.7, "tensor": [[-1.2, 0, 0], [0, -1.2, 0], [0, 0, -2.69]]}, {"site": "O2", "mean": -1.66, "tensor": [[-2.0, 0.63, -0.75], [0.63, -1.28, 0.43], [-0.6, 0.34, -1.71]]}, {"site": "O3", "mean": -1.74, "tensor": [[-1.66, -0.65, 0.17], [-0.65, -2.41, -0.1], [0.24, -0.14, -1.14]]}]}, "measured": ["Measured: refractive index 1.82 (jarosite, at 589 nm).", "Measured: refractive index 1.82 (jarosite, at 589 nm, mineral).", "Measured: size of the birefringence 0.1 (jarosite, at 589 nm).", "Measured: size of the birefringence 0.105 (jarosite, at 589 nm)."], "ground_state": {"method": "r²SCAN+U", "program": "dft", "energy_above_hull_meV_per_atom": 0, "magnetic_order": "ferrimagnetic", "kind_of_order_is_decided_in_this_method": false}, "notes_on_the_results": {"notes": ["The remaining notes are on the crystal's structure and ground state.", "Learned potentials relaxed some other structures of this formula and put them higher, and DFT didn't calculate them, so one may still be lower.", "The magnetic order is undecided, since the lowest states are too close to rank with confidence.", "The gap depends on the order: in r²SCAN+U and on the same k-points, another state, with opposed spins and no net moment, has a gap that is 0.34 eV wider.", "A non-collinear magnetic order, of which none was calculated, is likely to be lower.", "In its magnetic order, a distortion shifts atoms by up to 0.01 Å, which is averaged out in the structure that is given."]}, "run_times": {"this_property": ["HSE06 single point (26 atoms, 16 k-points, spin-polarised): 27 s on 16 vCPUs (AMD EPYC).", "HSE06 DFPT permittivity and Born charges with their ground state (26 atoms, 16 k-points, further k-points of its own for the field's response, spin-polarised): 3.4 min on 32 vCPUs (AMD EPYC).", "Together these used 1.9 vCPU-hours."]}}